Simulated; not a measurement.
{"formula": "Sr2Cu4GaGe3", "space_group": "P-4m2", "property": "relaxed structure and formation energy", "method": {"name": "r²SCAN", "program": "dft", "known_error": "On alloys and other crystals with few anions or none in our tests, it missed measured formation enthalpies by 0.05 eV per atom and volumes by 1.5% on average. Its competing phases and elements may have used any of our builds. Put on one zero, their energies agreed within 0.13 meV per atom in nine of ten, but about one magnetic run in fifty ended in another state."}, "notes": ["A learned potential took the relaxation's first steps, and DFT finished it. No distortion of lower symmetry was looked for, except any that an order of spins or orbitals brings, so the crystal may be unstable against one.", "The hull is built from a list of measured and predicted phases of these elements, in the same method. Most of those were relaxed by a learned potential and then loosely by DFT, which in a few left the potential's cell as it was.", "In our tests the cohesive energies of 22 transition metals missed by 0.4 eV per atom on average, and a compound carries its elements' errors in proportion.", "The states at the Fermi level are averaged over about 0.1 eV.", "A label such as Cu1 counts that element's sites, in the structure's order.", "The formation energy is relative to fcc Sr (ferromagnetic in r²SCAN, unlike the real metal; the moments lower that metal by about 8 meV per Sr atom), fcc Cu, α-Ga and diamond Ge.", "Our list of phases has no other structure of this formula, so none was compared."], "structure": {"cell": {"a": 4.233, "c": 10.243}, "sites": [["Sr", "2g", 0, 0.5, 0.2449], ["Cu", "1a", 0, 0, 0], ["Cu", "1b", 0.5, 0.5, 0], ["Cu", "2g", 0, 0.5, 0.6308], ["Ga", "1c", 0.5, 0.5, 0.5], ["Ge", "1d", 0, 0, 0.5], ["Ge", "2g", 0, 0.5, 0.8749]], "relaxed_in": "r²SCAN", "before_relaxation": {"source": "a calculated one from the Alexandria database", "space_group": "P-4m2", "cell": {"a": 4.317, "c": 10.173}, "sites": [["Sr", "2g", 0, 0.5, 0.2446], ["Cu", "1a", 0, 0, 0], ["Cu", "1b", 0.5, 0.5, 0], ["Cu", "2g", 0, 0.5, 0.6309], ["Ga", "1c", 0.5, 0.5, 0.5], ["Ge", "1d", 0, 0, 0.5], ["Ge", "2g", 0, 0.5, 0.876]]}}, "values": {"formation_energy_eV_per_atom": -0.367, "energy_above_hull_meV_per_atom": 45, "cohesive_energy_eV_per_atom": 3.73, "band_gap_eV": 0.0, "states_at_fermi_level_per_eV_per_atom": 0.4, "unenhanced_sommerfeld_coefficient_mJ_per_K2_per_mol_of_atoms": 0.94, "density_g_per_cm3": 6.49, "volume_Å3_per_atom": 18.36, "magnetic_order": "none", "dimensions_of_bonding": 3, "is_polar": false, "nearest_neighbours_Å": {"Cu–Ge": 2.47, "Cu–Ga": 2.5, "Sr–Ge": 3.24}, "neighbours": {"Sr": "6 Ge (4 at 3.24 and 2 at 3.36 Å), 8 Cu (4 at 3.25 and 4 at 3.28 Å) and 2 Ga at 3.36 Å [1 more Ge at 3.79 Å]", "Cu1 and Cu2": "4 Ge at 2.47 Å, 4 Cu at 2.99 Å and 4 Sr at 3.28 Å", "Cu3": "3 Ge at 2.50 Å, 2 Ga at 2.50 Å and 4 Sr at 3.25 Å", "Ga": "4 Cu at 2.50 Å, 4 Ge at 2.99 Å and 4 Sr at 3.36 Å [distorted cuboctahedron]", "Ge1": "4 Cu at 2.50 Å, 4 Ga at 2.99 Å and 4 Sr at 3.36 Å [distorted cuboctahedron]", "Ge2": "5 Cu (4 at 2.47 and 1 at 2.50 Å) and 4 Sr at 3.24 Å [1 more Sr at 3.79 Å]"}, "shortest_distances_of_other_pairs_Å": {"Ge–Ge": 3.94}, "lowest_mixture_of_other_formulas": [{"formula": "Sr2CuGe3", "space_group": "Fmmm", "share_of_atoms": 0.6, "formation_energy_eV_per_atom": -0.617, "structure_is_from": "Alexandria"}, {"formula": "Cu3Ga", "space_group": "P6_3/mmc", "share_of_atoms": 0.4, "formation_energy_eV_per_atom": -0.105, "structure_is_from": "the Materials Project"}], "energy_above_that_mixture_meV_per_atom": 45}, "notes_on_the_results": {"notes": ["No lower state came from starting with parallel spins."]}, "run_times": {"relaxation_and_ground_state": ["The learned potential PET-MAD, first guess at the structure, which DFT may not use (10 atoms): 15 s on 4 vCPUs (AMD EPYC).", "r²SCAN single point, 5 runs (10 atoms): from 13 s (192 k-points, light settings) to 28 s (486 k-points) on 4 vCPUs (AMD EPYC), summing to 1.7 min.", "r²SCAN relaxation, 2 runs (10 atoms, 5 steps): 13 s (216 k-points) and 16 s (486 k-points) on 16 vCPUs (AMD EPYC).", "r²SCAN single point with band energies (10 atoms, 256 k-points, bands at 126 k-points): 13 s on 16 vCPUs (AMD EPYC).", "Together these used 19 vCPU-minutes."]}}